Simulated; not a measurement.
{"series": "Cd on Al's site in different crystals, at a charge of −1, as a scatterer of heat", "what_changes": "the host, in order of its own conductivity", "about": "These values are gathered from the members' own records, and the series may have further members that aren't given here. A pair of members is compared in the methods that have both. The methods disagree on it if two put it in opposite orders, each by more than any stated margin, and it's otherwise too close to tell if one is within that margin. Signs are counted likewise. A percentage is null where the mean size is within the margin. Agreement between methods doesn't show that they're right.", "quantities": [{"quantity": "the thermal resistivity that 1e20 defects per cm³ add at 300 K, in m K/kW", "methods_and_checks": ["Each value is from VASP's force constants in that method, our T-matrix for one defect, and phono3py's Boltzmann equation, with our own sum over the three lowest branches. HSE06 and PBEsol take part of their force constants from r²SCAN, so the three aren't independent. Scattering by free carriers is left out, and for dopants that give them the measured added resistivity is typically four times r²SCAN's. For other impurities r²SCAN's is typically off by a factor of 1.6, either way. Both missed our pass mark of 1.5. Defects nearly always lower the conductivity, so the tally of signs says little here."], "members": [{"member": "Al2O3", "r²SCAN": 10.4, "HSE06": 10.5, "PBEsol": 10.8}, {"member": "AlN", "r²SCAN": 4.86, "HSE06": 4.87, "PBEsol": 5.27}], "agreement": {"all methods": {"on_each_member's_sign": {"agree": 2, "disagree": 0}, "on_each_pair's_order": {"agree": 1, "disagree": 0}}, "HSE06 against r²SCAN": {"on_each_member's_sign": {"agree": 2, "disagree": 0}, "on_each_pair's_order": {"agree": 1, "disagree": 0}, "mean_difference": 0.055, "mean_absolute_difference_as_percent_of_the_mean_size": 0.7, "mean_absolute_difference_in_changes_between_members_as_percent_of_their_mean_size": 1.6}, "PBEsol against r²SCAN": {"on_each_member's_sign": {"agree": 2, "disagree": 0}, "on_each_pair's_order": {"agree": 1, "disagree": 0}, "mean_difference": 0.405, "mean_absolute_difference_as_percent_of_the_mean_size": 5.3, "mean_absolute_difference_in_changes_between_members_as_percent_of_their_mean_size": 0.2}}}, {"quantity": "the fall in the conductivity, as a mean over directions, at 300 K with 1e20 defects per cm³, in per cent", "methods_and_checks": ["Each value is from VASP's force constants in that method, our T-matrix for one defect, and phono3py's Boltzmann equation, with our own sum over the three lowest branches. HSE06 and PBEsol take part of their force constants from r²SCAN, so the three aren't independent. Scattering by free carriers is left out, and for dopants that give them the measured added resistivity is typically four times r²SCAN's. For other impurities r²SCAN's is typically off by a factor of 1.6, either way. Both missed our pass mark of 1.5. Defects nearly always lower the conductivity, so the tally of signs says little here."], "members": [{"member": "Al2O3", "r²SCAN": 28.8, "HSE06": 27.9, "PBEsol": 28.0}, {"member": "AlN", "r²SCAN": 62.3, "HSE06": 61.9, "PBEsol": 61.9}], "agreement": {"margin": 1.0, "all methods": {"on_each_member's_sign": {"agree": 2, "disagree": 0}, "on_each_pair's_order": {"agree": 1, "disagree": 0}}, "HSE06 against r²SCAN": {"on_each_member's_sign": {"agree": 2, "disagree": 0}, "on_each_pair's_order": {"agree": 1, "disagree": 0}, "mean_difference": -0.65, "mean_absolute_difference_as_percent_of_the_mean_size": 1.4, "mean_absolute_difference_in_changes_between_members_as_percent_of_their_mean_size": 1.5}, "PBEsol against r²SCAN": {"on_each_member's_sign": {"agree": 2, "disagree": 0}, "on_each_pair's_order": {"agree": 1, "disagree": 0}, "mean_difference": -0.6, "mean_absolute_difference_as_percent_of_the_mean_size": 1.3, "mean_absolute_difference_in_changes_between_members_as_percent_of_their_mean_size": 1.2}}}, {"quantity": "the guest's mean stiffness against being moved alone, as a change in per cent from that of the atom that it replaces", "methods_and_checks": ["Each value is from VASP's force constants in that method, our T-matrix for one defect, and phono3py's Boltzmann equation, with our own sum over the three lowest branches. HSE06 and PBEsol take part of their force constants from r²SCAN, so the three aren't independent. Scattering by free carriers is left out, and for dopants that give them the measured added resistivity is typically four times r²SCAN's. For other impurities r²SCAN's is typically off by a factor of 1.6, either way. Both missed our pass mark of 1.5."], "members": [{"member": "Al2O3", "r²SCAN": -5.0, "HSE06": -4.0, "PBEsol": -7.0}, {"member": "AlN", "r²SCAN": -37.0, "HSE06": -35.0, "PBEsol": -37.0}], "agreement": {"margin": 2.0, "all methods": {"on_each_member's_sign": {"agree": 2, "disagree": 0}, "on_each_pair's_order": {"agree": 1, "disagree": 0}}, "HSE06 against r²SCAN": {"on_each_member's_sign": {"agree": 2, "disagree": 0}, "on_each_pair's_order": {"agree": 1, "disagree": 0}, "mean_difference": 1.5, "mean_absolute_difference_as_percent_of_the_mean_size": 7.1, "mean_absolute_difference_in_changes_between_members_as_percent_of_their_mean_size": 3.1}, "PBEsol against r²SCAN": {"on_each_member's_sign": {"agree": 2, "disagree": 0}, "on_each_pair's_order": {"agree": 1, "disagree": 0}, "mean_difference": -1.0, "mean_absolute_difference_as_percent_of_the_mean_size": 4.8, "mean_absolute_difference_in_changes_between_members_as_percent_of_their_mean_size": 6.2}}}]}